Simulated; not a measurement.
{"formula": "LiSiB6", "space_group": "Cmce", "property": "spin–orbit splittings at the band edges", "method": {"name": "r²SCAN with spin–orbit coupling", "program": "dft", "known_error": "In our tests on 11 semiconductors with no atom heavier than tellurium, r²SCAN's split-off energies were typically 5% under the measured ones (in Carrier and Wei, arXiv:cond-mat/0403409), while its gaps are usually too narrow, and its spin splittings have had only one test against measurement (Sakano et al., arXiv:1205.3005)."}, "notes": ["The bands, and so the gap, were made self-consistent with spin–orbit coupling, with no atom moved.", "The crystal has an inversion, which with time reversal keeps every level twofold, so no band's spins are split.", "Coordinates of k are in the reciprocal axes of the conventional cell.", "The remaining notes are on the crystal's structure and ground state.", "The gap in r²SCAN is typically 20 to 30% too narrow, by our tests."], "structure": {"cell": {"a": 6.102, "b": 10.983, "c": 8.411}, "sites": [["Li", "8f", 0, 0.1738, 0.1603], ["Si", "8f", 0, 0.1658, 0.8798], ["B", "8f", 0, 0.1007, 0.6506], ["B", "8f", 0, 0.152, 0.4439], ["B", "16g", 0.1591, 0.0393, 0.3344], ["B", "16g", 0.2344, 0.0793, 0.5315]], "relaxed_in": "r²SCAN", "starting_structure": "a calculated one from the Materials Project"}, "values": {"r²SCAN_gap_without_the_coupling_eV": 1.87, "r²SCAN_gap_with_the_coupling_eV": 1.86, "valence_top_at": "near k = (0, 0.25, 0)", "conduction_bottom_at": "near k = (0.17, 1, 0)", "valence_spin_splitting_meV": 0, "valence_spin_splitting_coefficient_α_eV_Å": 0, "conduction_spin_splitting_meV": 0, "conduction_spin_splitting_coefficient_α_eV_Å": 0}, "ground_state": {"method": "r²SCAN", "program": "dft", "energy_above_hull_meV_per_atom": 0, "magnetic_order": "none"}, "notes_on_the_results": {"notes": ["Without the coupling, neither edge is a threefold level that lies clear of the other bands, so no split-off energy is given."]}, "run_times": {"this_property": ["r²SCAN+SOC single point with band energies (32 atoms, 45 k-points, with a search for the band edges over many further k-points): 16 s on 16 vCPUs (AMD EPYC)."]}}